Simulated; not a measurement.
{"formula": "Ca3Te2S", "space_group": "P-3m1", "property": "relaxed structure and formation energy", "method": {"name": "r²SCAN+rVV10", "program": "dft"}, "notes": ["A learned potential took the relaxation's first steps, and DFT finished it. No distortion of lower symmetry was looked for, except any that an order of spins or orbitals brings, so the crystal may be unstable against one.", "The values with spin–orbit coupling rest on a further run, with no atom moved. All the others leave it out.", "The hull is built from a list of measured and predicted phases of these elements, in the same method. Most of those were relaxed by a learned potential and then loosely by DFT, which in a few left the potential's cell as it was.", "A label such as Ca1 counts that element's sites, in the structure's order.", "The formation energy is relative to fcc Ca, trigonal Te and orthorhombic S₈.", "Our list of phases has no other structure of this formula, so none was compared.", "The gap in r²SCAN+rVV10 is typically 20 to 30% too narrow, by our tests.", "With spin–orbit coupling a gap in r²SCAN+rVV10 is usually too narrow, so it needn't be nearer the real one than the gap without."], "values": {"formation_energy_eV_per_atom": -2.067, "energy_above_hull_meV_per_atom": 46, "cohesive_energy_eV_per_atom": 4.52, "band_gap_eV": 1.73, "gap_is_direct": false, "least_direct_gap_eV": 2.72, "density_g_per_cm3": 3.93, "volume_Å3_per_atom": 28.68, "magnetic_order": "none", "formation_energy_with_spin_orbit_eV_per_atom": -2.061, "band_gap_with_spin_orbit_eV": 1.46, "least_direct_gap_with_spin_orbit_eV": 2.63, "dimensions_of_bonding": 3, "is_polar": false, "nearest_neighbours_Å": {"Ca–S": 2.93, "Ca–Te": 3.13}, "neighbours": {"Ca1": "6 Te at 3.13 Å [CaTe₆ octahedron]", "Ca2": "3 S at 2.93 Å and 3 Te at 3.13 Å [CaS₃Te₃ octahedron, angles 87 to 95°]", "Te": "6 Ca at 3.13 Å", "S": "6 Ca at 2.93 Å"}, "shortest_distances_of_other_pairs_Å": {"Ca–Ca": 3.97}, "lowest_mixture_of_other_formulas": [{"formula": "CaTe", "space_group": "Fm-3m", "share_of_atoms": 0.667, "formation_energy_eV_per_atom": -1.927, "structure_is_from": "the Materials Project"}, {"formula": "CaS", "space_group": "Fm-3m", "share_of_atoms": 0.333, "formation_energy_eV_per_atom": -2.485, "structure_is_from": "the Materials Project"}], "energy_above_that_mixture_meV_per_atom": 46}, "structure": {"cell": {"a": 4.319, "c": 10.655}, "sites": [["Ca", "1a", 0, 0, 0], ["Ca", "2d", "1/3", "2/3", 0.3549], ["Te", "2d", "1/3", "2/3", 0.8229], ["S", "1b", 0, 0, 0.5]], "relaxed_in": "r²SCAN+rVV10", "before_relaxation": {"source": "a calculated one from the Open Quantum Materials Database", "space_group": "P-3m1", "cell": {"a": 4.346, "c": 10.742}, "sites": [["Ca", "1a", 0, 0, 0], ["Ca", "2d", "1/3", "2/3", 0.3547], ["Te", "2d", "1/3", "2/3", 0.8232], ["S", "1b", 0, 0, 0.5]]}}, "notes_on_the_results": {"notes": ["Through its 6 Te, Ca1 shares edges with 12 Ca, and corners with 6 Ca (Ca–Te–Ca 180°). Through its 3 Te and 3 S, Ca2 shares edges with 12 Ca, and corners with 6 Ca (Ca–S/Te–Ca 180°).", "No moments survive from a start with parallel spins.", "The band gap is indirect, from Γ to M. The least direct gap lies at M."], "on_the_method": {"known_error": "On compounds with a large volume per atom in our tests, it missed measured formation enthalpies by 0.06 eV per atom and volumes by 1.7% on average. Its competing phases and elements may have used any of our builds. Put on one zero, their energies agreed within 0.13 meV per atom in nine of ten, but about one magnetic run in fifty ended in another state."}}, "run_times": {"relaxation_and_ground_state": ["The learned potential PET-MAD, first guess at the structure, which DFT may not use (6 atoms): 12 s on 4 vCPUs (AMD EPYC).", "r²SCAN+rVV10 single point, 3 runs (6 atoms): from 5 s (50 k-points) to 8 s (243 k-points) on 4 vCPUs (AMD EPYC), summing to 21 s.", "r²SCAN+rVV10 relaxation (6 atoms, 81 k-points, 5 steps): 9 s on 4 vCPUs (AMD EPYC).", "r²SCAN+rVV10 single point with band energies, 2 runs (6 atoms, 81 k-points): 6 s (bands at 11 k-points) and 10 s (bands at 58 k-points) on 4 vCPUs (AMD EPYC).", "r²SCAN+rVV10+SOC single point with band energies (6 atoms, 50 k-points, bands at 9 k-points): 9 s on 4 vCPUs (AMD EPYC).", "r²SCAN+rVV10+SOC single point with band energies (6 atoms, 50 k-points, with a search for the band edges over many further k-points): 8 s on 16 vCPUs (AMD EPYC).", "Together these used 6.6 vCPU-minutes."]}}